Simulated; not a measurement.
{"formula": "RbPb2NpI8", "space_group": "P2/m", "property": "orbital make-up of the electronic states", "method": {"name": "r²SCAN+U (U = 1 eV on Np), with Löwdin's projections of the states", "program": "dft", "known_error": "We haven't tested it with a U on an f shell, and without a U another choice of orbitals often changes a share by 10 to 60% of itself, and typically moves a centre by 0.1 eV, or by 0.3 for an early metal's d and 0.7 for a metal's p."}, "notes": ["The DFT code projects the states on free atoms' orbitals, made orthogonal by Löwdin's method, and our own script averages over energy, so counts and shares are approximate.", "A shell's centre is the mean energy of the middle 80% of its filled states, over all its element's atoms, and its marks are the means around their 10% and 90% points. Its count includes its share of the bonds, so a formally empty shell has one too.", "Energies are from the valence-band top, and states are counted down to −12 eV, or −17 for Rb 4p, Pb 6s, Pb 6p, Np 6d and I 5p. A shell may have gaps between its marks, so its centre is a mean and needn't be a level. Weight in a distant band can pull a mark far out, and the centre too.", "The U lowers the filled states of the shell that it acts on and raises the empty ones, so these figures depend on its size.", "In reality the 5f states of Np are much changed by spin–orbit coupling and by correlation, which are left out, so their figures are only a rough guide.", "The shares of the highest filled and the lowest empty state are means over any states that are degenerate with them. Those within 0.3 eV can differ, since a flatter band nearby can outweigh that state.", "The rest of the states lies in shells that aren't named, such as most elements' outer s, or in no orbital, as between the atoms. Most metals' empty p shells aren't projected on, so their neighbours' counts and shares take in part of that weight.", "The d shell of Np is wide enough to take in part of the neighbours' states, so its weight in the filled states can be too high.", "These states are calculated without spin–orbit coupling, which would split I 5p, Pb 6p and Rb 4p.", "The remaining notes are on the crystal's structure and ground state.", "The ground state's moments on neptunium are the spins alone, without the orbital moments that spin–orbit coupling brings. The real moments on neptunium, and their order, may be quite different, or they may vanish.", "With spin–orbit coupling a gap in r²SCAN+U is usually too narrow, so it needn't be nearer the real one than the gap without.", "r²SCAN+U can choose the wrong magnetic order, or give one to a crystal that really has none."], "caution": "The crystal's structure or ground state is in some doubt; see the notes after the results.", "values": {"filled_shells": {"Rb 4p": {"electrons_per_atom": 6.0, "centre_eV": -10.04, "lower_mark_eV": -10.1, "upper_mark_eV": -10.0}, "Pb 6s": {"electrons_per_atom": 2.0, "centre_eV": -7.23, "lower_mark_eV": -8.7, "upper_mark_eV": -2.6}, "Pb 6p": {"electrons_per_atom": 1.5, "centre_eV": null, "lower_mark_eV": null, "upper_mark_eV": -1.6}, "Np 6d": {"electrons_per_atom": 1.8, "centre_eV": null, "lower_mark_eV": null, "upper_mark_eV": -1.2}, "Np 5f": {"electrons_per_atom": 4.2, "centre_eV": -0.54, "lower_mark_eV": -1.4, "upper_mark_eV": -0.1}, "I 5p": {"electrons_per_atom": 5.3, "centre_eV": -1.47, "lower_mark_eV": -2.7, "upper_mark_eV": -0.6}}, "shares_within_0.3_eV_of_the_valence_band_top_percent": {"Np 5f": 61, "I 5p": 36, "Pb 6s": 1, "Pb 6p": 1, "the rest": 1}, "shares_within_0.3_eV_of_the_conduction_band_bottom_percent": {"Np 5f": 69, "Pb 6p": 17, "Np 6d": 6, "I 5p": 4, "the rest": 4}, "shares_of_the_highest_filled_state_percent": {"Np 5f": 54, "I 5p": 45, "the rest": 1}, "shares_of_the_lowest_empty_state_percent": {"Pb 6p": 61, "Np 6d": 19, "I 5p": 7, "the rest": 12}, "other_spins_edge_below_the_valence_band_top_eV": 0.35, "other_spins_edge_above_the_conduction_band_bottom_eV": 0.11, "top_and_bottom_have_opposite_spins": false}, "structure": {"cell": {"a": 7.462, "b": 9.801, "c": 7.838, "beta": 90.87}, "sites": [["Rb", "1a", 0, 0, 0], ["Pb", "2l", 0.5, 0.2482, 0.5], ["Np", "1b", 0, 0.5, 0], ["I", "2m", 0.2643, 0, 0.6252], ["I", "2n", 0.2406, 0.5, 0.6679], ["I", "4o", 0.2577, 0.2793, 0.154]], "relaxed_in": "r²SCAN+U (U = 1 eV on Np)", "starting_structure": "a calculated one from the Alexandria database"}, "ground_state": {"method": "r²SCAN+U", "program": "dft", "energy_above_hull_meV_per_atom": 56, "magnetic_order": "ferromagnetic", "kind_of_order_is_decided_in_this_method": false}, "notes_on_the_results": {"notes": ["Part of Pb 6p lies far down, among the s bands, which pull its lower mark down to −10.8 eV, and can pull its centre too, which comes out at −3.19 eV, so neither is given as a value.", "Part of Np 6d lies far down, among the s bands, which pull its lower mark down to −11.7 eV, and can pull its centre too, which comes out at −3.01 eV, so neither is given as a value.", "The highest energy at which Rb 4p holds most of the states is −10.01 eV, and the next band begins 2.25 eV above that.", "The remaining notes are on the crystal's structure and ground state.", "The magnetic order is undecided, since the lowest states are too close to rank with confidence. The spins lie 7.5 Å or more apart and hardly couple, so they would be paramagnetic at all but the lowest temperatures.", "The gap depends on the order: in r²SCAN+U and on the same k-points, another state, with opposed spins and no net moment, has a gap that is 0.10 eV wider.", "The electrons with a U may settle in several states, and this is the lowest that a search found in this cell."]}, "run_times": {"this_property": ["r²SCAN+U single point with density of states (12 atoms, 48 k-points, 336-point k-mesh for the density of states, spin-polarised): 2.4 min on 16 vCPUs (Intel Xeon)."]}}